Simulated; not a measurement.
{"formula": "ScRuGa5", "space_group": "P4/mmm", "property": "optical response and colour of a metal", "method": {"name": "r²SCAN", "program": "dft", "known_error": "In our tests on 21 metals, its reflectance near 633 nm missed the measured one by 4 percentage points in the median, but by 19 to 28 in copper, TiN and AuAl₂, and in an earlier test by 38 in VN."}, "notes": ["The spectrum is that of independent particles, without local fields or spin–orbit coupling. The free electrons' damping isn't calculated, but taken as 0.1 eV. The transitions between bands are smeared by 0.1 eV, and their lifetimes, which would smooth peaks and dips, are left out.", "A reflectance is a flat surface's at normal incidence, and the colour is that of its mirror reflection in daylight. They and ε are means over polarisations. The film is free-standing and has that mean ε, and the sunlight is AM1.5G. The sphere is far smaller than the wavelength, and a value for a range is a mean over photon energy. The dip is the lowest clear local minimum from 390 to 750 nm, and its place is only rough.", "The lowest plasmon is taken as the first energy at which ε₁ rises through zero with an ε₂ under 2, or under 5 if that zero is sharp. The strongest peak of energy loss can lie far higher. Over 8 eV ε₁ often grazes zero, so the plasmon can be many eV wide, and another zero could have counted. Its energy hasn't been tested against measurement."], "structure": {"cell": {"a": 4.209, "c": 6.661}, "sites": [["Sc", "1a", 0, 0, 0], ["Ru", "1b", 0, 0, 0.5], ["Ga", "1c", 0.5, 0.5, 0], ["Ga", "4i", 0, 0.5, 0.2965]], "relaxed_in": "r²SCAN", "starting_structure": "a calculated one from the Open Quantum Materials Database"}, "values": {"unscreened_plasma_energy_of_free_electrons_eV": 4.94, "least_unscreened_plasma_energy_over_polarisations_eV": 4.72, "polarisation_of_plasmon_and_onset": "none, as they are those of the mean ε", "lowest_plasmon_eV": 15.02, "interband_onset_eV": null, "reflectance_percent": {"450 nm": 49, "550 nm": 50, "633 nm": 52, "650 nm": 53}, "permittivity_at_633_nm": {"ε1": 0.05, "ε2": 17}, "dip_in_reflectance": {"wavelength_nm": 440, "reflectance_percent": 49}, "interband_ε2": {"0.5 eV": 71, "0.75 eV": 34, "1 eV": 21, "1.25 eV": 21, "1.5 eV": 25, "2 eV": 16, "3 eV": 17, "5 eV": 9.5}, "colour_CIELAB": {"L*": 76, "a*": 1, "b*": 0, "C*": 1}, "sunlight_absorbed_by_an_opaque_piece_percent": 42, "daylight_through_a_10_nm_film_percent": 25, "width_of_hyperbolic_range_eV": 0.0, "absorption_of_a_small_sphere_in_water_um2_per_um3": {"400 to 700 nm": 14, "700 to 1350 nm": 5.9}, "mean_interband_ε2_from_800_to_2500_nm": 31}, "ground_state": {"method": "r²SCAN", "program": "dft", "energy_above_hull_meV_per_atom": 14, "magnetic_order": "none"}, "notes_on_the_results": {"notes": ["The free electrons' plasma energy is 4.94 eV (5.0 across c and 4.7 along c). The mean ε₁ first rises through zero at 1.28 eV, but with an ε₂ of 23 that is too damped to count as a plasmon. The lowest zero that is sharp, or has little loss, is the plasmon at 15.02 eV.", "Up to 8 eV, the mean ε₂ of the transitions between bands has a local peak of 8.6 at 6.3 eV. It is already over 1 at 0.3 eV, the lowest energy that is looked at, so no onset is given. A clear window, in which it stays under 1 just above the plasmon, is looked for only where the plasmon lies under 5 eV.", "At 633 nm, by axis, ε is −2.1 + 16i across c and 4.3 + 19i along c. Depending on the polarisation, it reflects 53% across c and 50% along c, a contrast of 3 points.", "The absorption of a small sphere of it in water has no strong, clear peak between 0.5 and 5 eV, but rises to 55 μm² per μm³ by 5 eV. The sphere's plasmon needs ε₁ near −3.5 and a small ε₂.", "From 2.65 eV to 3.59 eV, ε₁ is negative for one polarisation and positive for another, and that is the widest of several such stretches. But to count as hyperbolic it has to be larger in size than ε₂ in both, and no such range is 0.05 eV wide. Within that stretch it comes nearest at 3.24 eV, where ε is 3.7 + 16i across c and −4.0 + 17i along c."]}, "run_times": {"this_property": ["r²SCAN single point with independent-particle optics (7 atoms, 500 k-points, 94 bands, k·p interpolation between the k-points): 63 s on 4 vCPUs (AMD EPYC)."]}}